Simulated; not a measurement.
{"formula": "La2Ag2GeSi", "space_group": "P3m1", "property": "optical response and colour of a metal", "method": {"name": "r²SCAN", "program": "dft", "known_error": "In our tests on 21 metals, its reflectance near 633 nm missed the measured one by 4 percentage points in the median, but by 19 to 28 in copper, TiN and AuAl₂, and in an earlier test by 38 in VN."}, "notes": ["The spectrum is that of independent particles, without local fields or spin–orbit coupling. The free electrons' damping isn't calculated, but taken as 0.1 eV. The transitions between bands are smeared by 0.1 eV, and their lifetimes, which would smooth peaks and dips, are left out.", "A reflectance is a flat surface's at normal incidence, and the colour is that of its mirror reflection in daylight. They and ε are means over polarisations. The film is free-standing and has that mean ε, and the sunlight is AM1.5G. The sphere is far smaller than the wavelength, and a value for a range is a mean over photon energy.", "r²SCAN puts the filled d bands of Ag too high, so any transitions from them begin too low, in a true metal by some tenths of an eV. r²SCAN misplaces the f levels of La, so the transitions from or to them are unreliable."], "caution": "Some of these results are doubtful; see the notes after them.", "values": {"unscreened_plasma_energy_of_free_electrons_eV": null, "polarisation_of_plasmon_and_onset": "none, as they are those of the mean ε", "lowest_plasmon_eV": null, "interband_onset_eV": null, "reflectance_percent": {"450 nm": 45, "550 nm": 46, "633 nm": 53, "650 nm": 55}, "permittivity_at_633_nm": {"ε1": -0.82, "ε2": 18}, "interband_ε2": {"0.5 eV": 3.3, "0.75 eV": 4.7, "1 eV": 16, "1.25 eV": 36, "1.5 eV": 35, "2 eV": 17, "3 eV": 12, "5 eV": 7.9}, "plasmonic_quality_−ε1/ε2_at_633_nm": 0.05, "colour_CIELAB": {"L*": 74, "a*": 5, "b*": 2, "C*": 5}, "sunlight_absorbed_by_an_opaque_piece_percent": 48, "daylight_through_a_10_nm_film_percent": 30, "width_of_hyperbolic_range_eV": 0.0, "absorption_of_a_small_sphere_in_water_um2_per_um3": {"400 to 700 nm": 17, "700 to 1350 nm": 3.2}, "mean_interband_ε2_from_800_to_2500_nm": 20}, "structure": {"cell": {"a": 4.517, "c": 8.107}, "sites": [["La", "1a", 0, 0, 0], ["La", "1a", 0, 0, 0.4988], ["Ag", "1b", "1/3", "2/3", 0.243], ["Ag", "1c", "2/3", "1/3", 0.7398], ["Ge", "1b", "1/3", "2/3", 0.7742], ["Si", "1c", "2/3", "1/3", 0.2714]], "relaxed_in": "r²SCAN", "starting_structure": "a calculated one from the Open Quantum Materials Database"}, "ground_state": {"method": "r²SCAN", "program": "dft", "energy_above_hull_meV_per_atom": 2, "magnetic_order": "none"}, "notes_on_the_results": {"notes": ["In this method it is a semimetal, whose few free carriers depend on how the Fermi level is smeared. Their plasma energy comes out about 1.3 eV (1.6 across c and 0.8 along c), which is too rough to count as a value, and the plasmon gets none either.", "Up to 8 eV, the mean ε₂ of the transitions between bands has a local peak of 40 at 1.4 eV. It is already over 1 at 0.3 eV, the lowest energy that is looked at, so no onset is given.", "At 633 nm, by axis, ε is 0.11 + 19i across c and −2.7 + 16i along c.", "The absorption of a small sphere of it in water has no strong, clear peak between 0.5 and 5 eV, but rises to 58 μm² per μm³ by 5 eV. The sphere's plasmon needs ε₁ near −3.5 and a small ε₂.", "From 7.05 eV to 7.64 eV, ε₁ is negative for one polarisation and positive for another, and that is the widest of several such stretches. But to count as hyperbolic it has to be larger in size than ε₂ in both, and no such range is 0.05 eV wide. Within that stretch it comes nearest at 7.24 eV, where ε is −1.5 + 3.7i across c and 0.49 + 3.0i along c."]}, "run_times": {"this_property": ["r²SCAN single point with independent-particle optics (6 atoms, 450 k-points, 105 bands, k·p interpolation between the k-points): 79 s on 4 vCPUs (AMD EPYC)."]}}